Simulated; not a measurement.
{"formula": "Ti4NbTe8", "space_group": "C2/m", "property": "relaxed structure and formation energy", "method": {"name": "r²SCAN+rVV10", "program": "dft", "known_error": "On compounds with a large volume per atom in our tests, it missed measured formation enthalpies by 0.06 eV per atom and volumes by 1.7% on average. Its competing phases and elements may have used any of our builds. Put on one zero, their energies agreed within 0.13 meV per atom in nine of ten, but about one magnetic run in fifty ended in another state."}, "notes": ["A learned potential took the relaxation's first steps, and DFT finished it. No distortion of lower symmetry was looked for, except any that an order of spins or orbitals brings, so the crystal may be unstable against one.", "The values with spin–orbit coupling rest on a further run, with no atom moved and the spins started along c. All the others leave it out.", "The hull is built from a list of measured and predicted phases of these elements, in the same method. Most of those were relaxed by a learned potential and then loosely by DFT, which in a few left the potential's cell as it was.", "In our tests the cohesive energies of 22 transition metals missed by 0.4 eV per atom on average, and a compound carries its elements' errors in proportion.", "The states at the Fermi level are averaged over about 0.1 eV.", "A label such as Ti1 counts that element's sites, in the structure's order.", "The formation energy is relative to ω-Ti (lower in r²SCAN+rVV10 than its usual form), bcc Nb and trigonal Te.", "Our list of phases has no other structure of this formula, so none was compared.", "r²SCAN+rVV10 can give a metal moments that are too large, or that the real one lacks, and can choose the wrong order."], "caution": "Some of these results are doubtful; see the notes after them.", "values": {"formation_energy_eV_per_atom": -0.78, "energy_above_hull_meV_per_atom": 28, "cohesive_energy_eV_per_atom": 4.35, "band_gap_eV": 0.0, "states_at_fermi_level_per_eV_per_atom": 0.38, "unenhanced_sommerfeld_coefficient_mJ_per_K2_per_mol_of_atoms": 0.89, "density_g_per_cm3": 6.39, "volume_Å3_per_atom": 26.09, "magnetic_order": "ferromagnetic", "kind_of_order_is_decided_in_this_method": false, "net_moment_μB_per_formula_unit": 2.93, "formation_energy_with_spin_orbit_eV_per_atom": -0.774, "band_gap_with_spin_orbit_eV": 0.0, "states_at_fermi_level_with_spin_orbit_per_eV_per_atom": 0.39, "dimensions_of_bonding": 3, "is_polar": false, "nearest_neighbours_Å": {"Ti–Te": 2.71, "Nb–Te": 2.81}, "neighbours": {"Ti1": "6 Te (2 at 2.71, 2 at 2.79 and 2 at 2.89 Å) and 1 Ti at 3.37 Å [TiTe₆ octahedron, angles 77 to 103°]", "Ti2": "6 Te (2 at 2.75, 2 at 2.79 and 2 at 2.87 Å) and 1 Nb at 3.11 Å [TiTe₆ octahedron, angles 84 to 96°]", "Nb": "6 Te (4 at 2.81 and 2 at 2.83 Å) and 2 Ti at 3.11 Å [NbTe₆ octahedron]", "Te1": "3 Ti (1 at 2.79 and 2 at 2.89 Å) and 1 Nb at 2.83 Å", "Te2": "3 Ti (2 at 2.71 and 1 at 2.79 Å)", "Te3": "3 Ti (1 at 2.75, 1 at 2.79 and 1 at 2.87 Å) and 1 Nb at 2.81 Å"}, "lowest_mixture_of_other_formulas": [{"formula": "Ti5Te8", "space_group": "C2/m", "share_of_atoms": 0.75, "formation_energy_eV_per_atom": -0.867, "structure_is_from": "the Materials Project"}, {"formula": "TiNb4Te8", "space_group": "P6_3/mmc", "share_of_atoms": 0.25, "formation_energy_eV_per_atom": -0.632, "structure_is_by_analogy": true}], "energy_above_that_mixture_meV_per_atom": 28}, "structure": {"cell": {"a": 12.732, "b": 7.895, "c": 9.193, "beta": 132.77}, "sites": [["Ti", "4g", 0, 0.2864, 0], ["Ti", "4i", 0.2532, 0, 0.5184], ["Nb", "2c", 0, 0, 0.5], ["Te", "4i", 0.0334, 0, 0.8379], ["Te", "4i", 0.4495, 0, 0.1775], ["Te", "8j", 0.2081, 0.2564, 0.6731]], "relaxed_in": "r²SCAN+rVV10", "before_relaxation": {"source": "a calculated one, made by putting other elements into a structure from the Materials Project or the Crystallography Open Database and relaxing it with the learned potential PET-OMat", "space_group": "C2/m", "cell": {"a": 12.758, "b": 7.886, "c": 9.256, "beta": 133.01}, "sites": [["Ti", "4g", 0, 0.2793, 0], ["Ti", "4i", 0.2523, 0, 0.52], ["Nb", "2c", 0, 0, 0.5], ["Te", "4i", 0.039, 0, 0.8387], ["Te", "4i", 0.4495, 0, 0.172], ["Te", "8j", 0.2062, 0.2593, 0.6725]]}}, "notes_on_the_results": {"notes": ["Through its 6 Te, Ti1 shares edges with 6 Ti, and corners with 4 Nb. Through its 6 Te, Ti2 shares a face with 1 Nb, edges with 6 Ti, and corners with 2 Nb. Through its 6 Te, Nb shares faces with 2 Ti, and corners with 12 Ti.", "The magnetic order is undecided, since the lowest states are too close to rank with confidence."]}, "run_times": {"relaxation_and_ground_state": ["The learned potential PET-MAD, first guess at the structure, which DFT may not use (13 atoms): 11 s on 4 vCPUs (Intel Xeon).", "r²SCAN+rVV10 single point (13 atoms, 3×3×3 k-mesh, spin-polarised): 22 s on 4 vCPUs (AMD EPYC).", "r²SCAN+rVV10 single point, 22 runs: from 8 s (13 atoms, 100 k-points, light settings) to 1.7 min (52 atoms, 36 k-points, spin-polarised, light settings) on 16 vCPUs (AMD EPYC), summing to 9.7 min.", "r²SCAN+rVV10 relaxation, 2 runs (spin-polarised): 33 s (13 atoms, 108 k-points, 7 steps) and 76 s (26 atoms, 64 k-points, 5 steps) on 16 vCPUs (AMD EPYC).", "r²SCAN+rVV10 single point with band energies (13 atoms, 256 k-points, bands at 213 k-points, spin-polarised): 55 s on 16 vCPUs (AMD EPYC).", "r²SCAN+rVV10 single point with density of states (13 atoms, 60 k-points, 480-point k-mesh for the density of states, spin-polarised): 16 s on 16 vCPUs (AMD EPYC).", "r²SCAN+rVV10+SOC single point with density of states (13 atoms, 60 k-points, 480-point k-mesh for the density of states): 1.8 min on 16 vCPUs (AMD EPYC).", "Together these used 3.9 vCPU-hours."]}}